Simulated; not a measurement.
{"formula": "SrCaPdO3", "space_group": "Imm2", "property": "orbital make-up of the electronic states", "method": {"name": "r²SCAN, with Löwdin's projections of the states", "program": "our DFT code", "known_error": "In our tests on 61 crystals, our DFT code and VASP agreed within 0.05 eV on a centre and 1 point on a share nine times in ten, but another choice of orbitals often changes a share by 10 to 60% of itself, and typically moves a centre by 0.1 eV, or by 0.3 for an early metal's d and 0.7 for a metal's p."}, "notes": ["Our DFT code projects the states on free atoms' orbitals, made orthogonal by Löwdin's method, and our own script averages over energy, so counts and shares are approximate.", "A shell's centre is the mean energy of the middle 80% of its filled states, over all its element's atoms, and its marks are the means around their 10% and 90% points. Its count includes its share of the bonds, so a formally empty shell has one too.", "What a shell has below the lowest energy that is counted, as in the 2s bands of N, O and F, is left out, so its count can be short.", "Energies are from the valence-band top, and states are counted down to −12 eV. A shell may have gaps between its marks, so its centre is a mean and needn't be a level. Weight in a distant band can pull a mark far out, and the centre too.", "The shares of the highest filled and the lowest empty state are means over any states that are degenerate with them. Those within 0.3 eV can differ, since a flatter band nearby can outweigh that state.", "The rest of the states lies in shells that aren't named, such as most elements' outer s, or in no orbital, as between the atoms. Most metals' empty p shells aren't projected on, so their neighbours' counts and shares take in part of that weight.", "The empty d shells of Sr and Ca are projected on for the shares, and not for the counts.", "The d shells of Sr and Ca are wide enough to take in part of the neighbours' states, so their weight in the filled states can be too high."], "caution": "The crystal's structure or ground state is in some doubt; see the notes after the results.", "structure": {"cell": {"a": 3.411, "b": 3.954, "c": 12.533}, "sites": [["Sr", "2a", 0, 0, 0], ["Ca", "2a", 0, 0, 0.2967], ["Pd", "2a", 0, 0, 0.6473], ["O", "2a", 0, 0, 0.4823], ["O", "2a", 0, 0, 0.8085], ["O", "2b", 0, 0.5, 0.6619]], "relaxed_in": "r²SCAN", "starting_structure": "a calculated one, made by putting other elements into a structure from the Materials Project or the Crystallography Open Database and relaxing it with the learned potential PET-OMat"}, "values": {"filled_shells": {"Pd 4d": {"electrons_per_atom": 8.6, "centre_eV": -2.68, "lower_mark_eV": -5.3, "upper_mark_eV": -0.5}, "O 2p": {"electrons_per_atom": 5.2, "centre_eV": -2.88, "lower_mark_eV": -5.1, "upper_mark_eV": -0.8}}, "shares_within_0.3_eV_of_the_valence_band_top_percent": {"Pd 4d": 53, "O 2p": 43, "Ca 3d": 2, "Sr 4d": 1, "the rest": 2}, "shares_within_0.3_eV_of_the_conduction_band_bottom_percent": {"Pd 4d": 57, "O 2p": 24, "Sr 4d": 2, "Ca 3d": 1, "the rest": 16}, "shares_of_the_highest_filled_state_percent": {"Pd 4d": 54, "O 2p": 43, "Ca 3d": 2, "the rest": 1}, "shares_of_the_lowest_empty_state_percent": {"Pd 4d": 60, "O 2p": 21, "Sr 4d": 2, "Ca 3d": 2, "the rest": 15}}, "ground_state": {"method": "r²SCAN", "program": "our DFT code", "energy_above_hull_meV_per_atom": 38, "magnetic_order": "none"}, "notes_on_the_results": {"notes": ["The remaining notes are on the crystal's structure and ground state.", "In our tests on compounds of Rh, Ir, Pd, Pt or Au with oxygen or a halogen, so narrow a gap in r²SCAN was typically 45 to 65% narrower than HSE06's, which may itself be too wide."]}, "run_times": {"this_property": ["Our DFT code, r²SCAN single point with density of states, 2 runs (6 atoms, 9×9×9 k-mesh, 17×17×17 k-mesh for the density of states): 22 to 27 s each on 16 vCPUs (AMD EPYC).", "Of these, the runs added for the analysis of the shells (methods run: r²SCAN) used 5.9 vCPU-minutes.", "Of these, the runs added for the analysis of the band edges (methods run: r²SCAN) used 7.2 vCPU-minutes.", "A calculation may also rest on runs that weren't added for it."]}}